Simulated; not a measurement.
{"formula": "Y2Fe2Si2C", "space_group": "C2/m", "property": "magnetic ordering temperature, exchange couplings and magnons", "method": {"name": "r²SCAN linear response, with a classical Monte Carlo", "program": "The DFT code and UppASD 6.0.2"}, "notes": ["The spins are turned slightly, with all the electrons free to relax, and the energy is mapped on E = −Σ J e·e over pairs of unit vectors, so a positive J favours parallel spins.", "The response is on a k-mesh of 486 points, with 152 empty bands and a smearing of 0.1 eV.", "The model leaves out anisotropy, which can hold a collinear order against a small gain.", "The Curie–Weiss temperature is much rougher than an ordering temperature, and can have the wrong sign where couplings compete.", "A coupling's neighbours are the number of such pairs that an atom of its first site has, on average.", "The remaining notes are on the crystal's structure and ground state.", "r²SCAN can give a metal moments that are too large, or that the real one lacks, and can choose the wrong order."], "caution": "Some of these results are doubtful; see the notes after them.", "values": {"neel_temperature_K": null, "mean_field_temperature_K": null, "curie_weiss_temperature_K": -769, "model_keeps_the_order": false, "magnon_bandwidth_meV": null, "mean_spins_with_what_they_induce_μB": {"Fe": 1.38}, "chief_couplings": [{"pair": "Fe–Fe", "distance_Å": 2.93, "neighbours": 1, "spins": "opposed", "J_meV": -43.1}, {"pair": "Fe–Fe", "distance_Å": 2.93, "neighbours": 1, "spins": "parallel", "J_meV": 18.7}, {"pair": "Fe–Fe", "distance_Å": 3.59, "neighbours": 1, "spins": "opposed", "J_meV": -121.9}, {"pair": "Fe–Fe", "distance_Å": 3.94, "neighbours": 2, "spins": "opposed", "J_meV": -17.3}, {"pair": "Fe–Fe", "distance_Å": 5.09, "neighbours": 1, "spins": "parallel", "J_meV": 9.7}, {"pair": "Fe–Fe", "distance_Å": 5.33, "neighbours": 1, "spins": "parallel", "J_meV": 9.0}, {"pair": "Fe–Fe", "distance_Å": 5.33, "neighbours": 1, "spins": "parallel", "J_meV": -0.3}, {"pair": "Fe–Fe", "distance_Å": 5.71, "neighbours": 4, "spins": "half opposed", "J_meV": -6.1}]}, "structure": {"cell": {"a": 10.712, "b": 3.938, "c": 6.811, "beta": 130.12}, "sites": [["Y", "4i", 0.4413, 0, 0.7069], ["Fe", "4i", 0.2007, 0, 0.0979], ["Si", "4i", 0.1595, 0, 0.7143], ["C", "2a", 0, 0, 0]], "relaxed_in": "r²SCAN", "starting_structure": "a calculated one from the Materials Project"}, "measured": ["Measurements find no magnetic order, down to 2 K, by specific heat and Mössbauer spectroscopy (Susilo et al., Journal of Alloys and Compounds, 2019)."], "ground_state": {"method": "r²SCAN", "program": "dft", "energy_above_hull_meV_per_atom": 0, "magnetic_order": "antiferromagnetic"}, "notes_on_the_results": {"notes": ["With all its spins parallel, the crystal lies 48 meV per spin above this order in r²SCAN, which is far less than in the model. So its spins don't follow the model, and none of these values can be relied on.", "In this calculation it is a metal.", "All of one atom's couplings add up to: Fe +240 meV. In such a sum each counts as positive where it favours this order. The model fades them out between 7 and 14 Å, and each sum is of the faded ones, though the chief couplings are given whole. Pairs that the crystal's symmetry relates have different couplings in this order, which no Heisenberg model would give. The order also strains the cell, so the pairs' lengths differ from those listed by up to 0.03 Å. The couplings are therefore averaged for all but the magnons, and then add up to: Fe +171 meV. In the model, parallel spins lie 185 meV per spin above this order, with the structure held.", "Cooled in UppASD, the model ends in a spiral or canted state, 2.1 meV per spin below this order. That gain is 2.5% of the cooled state's energy. In that state the Fe–Fe pairs at 5.71 Å that are opposed in this order have a mean cosine of 0.00, and the Fe–Fe pairs at 5.71 Å that are parallel in this order have a mean cosine of 0.00.", "In a classical Monte Carlo (UppASD) the cooled state orders at 182 K, against 677 K in mean field. Since that state isn't the collinear order that was calculated, neither of its temperatures is given as a value. Couplings from small turns may not hold so far from the calculated order, so they suggest only that turning some spins would lower it.", "The remaining notes are on the crystal's structure and ground state.", "In its magnetic order, a distortion shifts atoms by up to 0.02 Å, which is averaged out in the structure that is given."]}, "run_times": {"this_property": ["r²SCAN single point (14 atoms, 75 k-points, spin-polarised, light settings): 7 s on 16 vCPUs (AMD EPYC).", "r²SCAN single point with exchange couplings (14 atoms, 486 k-points, spin-polarised): 70 min on 16 vCPUs (AMD EPYC).", "UppASD, classical Heisenberg Monte Carlo temperature scan with the model's ground state and spin waves (4 spins and 418 couplings per cell, supercells of some thousands of spins): 29 s on 16 vCPUs (AMD EPYC).", "Together these used 19 vCPU-hours."]}}